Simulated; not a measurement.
{"formula": "Sb2S6O21", "space_group": "P-1", "property": "point defect", "of": {"defect": "Te on Sb's site", "site": ["Sb", "2i", 0.2356, 0.0819, 0.7436]}, "method": {"name": "HSE06 supercell at one k-point, with the atoms held where r²SCAN+rVV10 left them after a search in PBEsol, and corrected for its size", "program": "VASP 6.6.1, with our DFT code for the band gap and the permittivities, and pydefect 0.10.1 for the correction", "known_error": "Twenty donors' levels were 0.13 eV from measured ones on average, but the eight deeper than 0.1 eV were 0.3 off and the worst 1.2."}, "notes": ["Charges from +1 to −1 were calculated, in a supercell of 116 atoms whose images lie 11.1 Å apart. There, at one mean-value k-point, away from Γ, VASP relaxed 13 defect structures with PBEsol, and then, with r²SCAN+rVV10, the best at each charge that the defect held. A relaxation stops, often at its first step in the second functional, once it is predicted to gain under 4 meV more in the first or 8 meV in the second, and that gain is counted. One that runs out of steps may have up to 50 meV left. The size correction (after Kumagai and Oba) uses a static permittivity of 7 to 22 by axis. Of two sites it is on the one that is lowest at a charge of +1, by 0.15 eV in PBEsol. Its other charges were started only there, and on another site its levels may differ.", "Only the nearest neighbours are listed, so longer bonds may be left out.", "The remaining notes are on the crystal's structure and ground state.", "The gap in r²SCAN+rVV10 is typically 20 to 30% too narrow, by our tests.", "With spin–orbit coupling a gap in r²SCAN+rVV10 is usually too narrow, so it needn't be nearer the real one than the gap without."], "caution": "Some of these results are doubtful; see the notes after them.", "structure": {"cell": {"a": 6.625, "b": 9.602, "c": 12.172, "alpha": 87.78, "beta": 83.79, "gamma": 83.77}, "sites": [["Sb", "2i", 0.211, 0.4079, 0.2856], ["Sb", "2i", 0.2356, 0.0819, 0.7436], ["S", "2i", 0.0878, 0.3231, 0.9243], ["S", "2i", 0.1097, 0.7005, 0.4563], ["S", "2i", 0.2863, 0.0247, 0.2078], ["S", "2i", 0.3464, 0.4357, 0.7556], ["S", "2i", 0.4301, 0.8091, 0.9096], ["S", "2i", 0.4722, 0.7721, 0.5469], ["O", "2i", 0.0026, 0.2937, 0.4357], ["O", "2i", 0.0548, 0.3405, 0.0404], ["O", "2i", 0.0667, 0.6255, 0.1454], ["O", "2i", 0.0818, 0.8239, 0.3876], ["O", "2i", 0.0891, 0.5694, 0.4009], ["O", "2i", 0.1129, 0.9655, 0.176], ["O", "2i", 0.1753, 0.1752, 0.8983], ["O", "2i", 0.2331, 0.5619, 0.7216], ["O", "2i", 0.2485, 0.1334, 0.2879], ["O", "2i", 0.272, 0.8993, 0.8556], ["O", "2i", 0.287, 0.4109, 0.8865], ["O", "2i", 0.299, 0.311, 0.7024], ["O", "2i", 0.3269, 0.8427, 0.6272], ["O", "2i", 0.3511, 0.6753, 0.4738], ["O", "2i", 0.3797, 0.7828, 0.0238], ["O", "2i", 0.3799, 0.092, 0.0929], ["O", "2i", 0.4093, 0.1442, 0.5287], ["O", "2i", 0.4009, 0.3499, 0.4057], ["O", "2i", 0.4305, 0.562, 0.2495], ["O", "2i", 0.448, 0.9139, 0.2375], ["O", "2i", 0.4889, 0.311, 0.1562]], "relaxed_in": "r²SCAN+rVV10", "starting_structure": "a measured one from the Crystallography Open Database"}, "values": {"host_band_gap_eV": 5.97, "stable_charges": [1, -1], "further_charges_may_be_stable": true, "transition_levels": [{"charges": "+1/-1", "above_valence_band_eV": 3.19, "below_conduction_band_eV": 2.78}]}, "ground_state": {"method": "r²SCAN+rVV10", "program": "our DFT code", "energy_above_hull_meV_per_atom": 0, "magnetic_order": "none"}, "notes_on_the_results": {"notes": ["VASP then ran HSE06 on three of the defect's structures and on the perfect cell, with the atoms held. Those are the states that were stable in r²SCAN or might become so, and the hybrid hasn't tested any other charge. The valence-band top is the perfect cell's highest level, moved by r²SCAN's step from its k-point to the true top, and the gap of 6.0 eV is HSE06's by our DFT code. These values leave out spin–orbit coupling, which narrows the ground state's gap by 0.16 eV.", "As the Fermi level rises through the gap, the defect's charge goes from +1 to −1. (+1/−1) lies 3.19 eV above the valence-band top and 2.78 eV below the conduction-band bottom. It takes more than one electron at once, but there the charge 0 lies 0.04 eV higher, so near that a negative U isn't shown.", "Counting from the valence-band top, the study from r²SCAN+rVV10's energies, in the same gap, has (+1/0) at 3.15 eV; (0/−1) at 3.23 eV.", "At a charge of +1, it has 5 O at 1.99 to 2.46 Å, where Sb had 5 O at 2.10 to 2.49 Å. At a charge of −1, it has 3 O at 2.09 to 2.21 Å, where Sb had 5 O at 2.10 to 2.49 Å (of which 2 O are now 3.24 Å away), and lies 1.1 Å off the site.", "HSE06 often makes so wide a gap too narrow, by a few tenths of an eV or, in the widest, by over 2 eV, so levels may lie further from one edge or both than is given, and one just inside the true gap may be missed.", "The remaining notes are on the crystal's structure and ground state.", "The ground state's band edges weren't searched for again with spin–orbit coupling, so its gap with that may be too wide."]}, "run_times": {"this_property": ["Our DFT code, r²SCAN single point, 2 runs (58 atoms): 12 s (12 k-points) and 37 s (60 k-points) on 16 vCPUs (AMD EPYC).", "Our DFT code, r²SCAN single point with band energies, 3 runs (58 atoms): from 29 s (30 k-points, bands at 4 k-points) to 54 s (12 k-points, bands at 87 k-points) on 16 vCPUs (AMD EPYC), summing to 2.1 min.", "Our DFT code, HSE06 single point with band energies (58 atoms, 8 k-points, bands at 4 k-points): 6.4 min on 32 vCPUs (AMD EPYC).", "Our DFT code, r²SCAN DFPT Γ-point phonons, permittivity and Born charges with their ground state (58 atoms, 12 k-points, further k-points of its own for the field's response): 4.3 min on 16 vCPUs (AMD EPYC).", "pydefect, finite-size charge corrections, 14 runs: 2 to 4 s each on 4 vCPUs (AMD EPYC), summing to 43 s.", "Its runs, timed or not, include those on the perfect crystal, and the semilocal search for the defect's structures."]}}